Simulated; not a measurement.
{"formula": "GeTeSe", "space_group": "C2/m", "property": "band gap", "method": {"name": "HSE06, without phonons or spin–orbit coupling, but for the values that name the coupling", "program": "dft", "known_error": "In our tests HSE06 closed several narrow gaps, of up to 0.3 eV, and an optical one of 0.75 eV. A zero can also be false where the real crystal has a lower symmetry."}, "notes": ["The calculation keeps the crystal's symmetry, so it could miss a gap that needs orbitals or charges to order, or atoms to pair."], "values": {"band_gap_eV": 0.0, "band_gap_with_spin_orbit_eV": 0.0}, "structure": {"cell": {"a": 14.567, "b": 3.702, "c": 6.465, "beta": 93.72}, "sites": [["Ge", "4i", 0.1024, 0, 0.1345], ["Te", "4i", 0.0636, 0, 0.7324], ["Se", "4i", 0.3047, 0, 0.737]], "relaxed_in": "r²SCAN+rVV10", "starting_structure": "a calculated one from the Alexandria database"}, "ground_state": {"method": "r²SCAN+rVV10", "program": "dft", "energy_above_hull_meV_per_atom": 59, "band_gap_eV": 0.0, "band_gap_with_spin_orbit_eV": 0.0, "magnetic_order": "none"}, "notes_on_the_results": {"notes": ["When HSE06 is made self-consistent with spin–orbit coupling, there is still no gap."]}, "run_times": {"this_property": ["HSE06 single point with band energies (6 atoms, 135 k-points, bands at 11 k-points): 2.9 min on 16 vCPUs (AMD EPYC).", "r²SCAN+SOC single point with band energies (6 atoms, 162 k-points, with a search for the band edges over many further k-points): 22 s on 16 vCPUs (AMD EPYC).", "HSE06+SOC single point with band energies (6 atoms, 135 k-points, bands at 3 k-points): 11 min on 32 vCPUs (AMD EPYC).", "r²SCAN single point, 2 runs (6 atoms): 9 s (60 k-points) and 30 s (588 k-points) on 4 vCPUs (AMD EPYC).", "r²SCAN single point with band energies (6 atoms, 270 k-points, bands at 333 k-points): 12 s on 16 vCPUs (AMD EPYC).", "Together these used 6.7 vCPU-hours."]}}